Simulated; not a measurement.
{"formula": "Ca4PdAu", "space_group": "C2/c", "property": "orbital make-up of the electronic states", "method": {"name": "r²SCAN, with Löwdin's projections of the states", "program": "our DFT code", "known_error": "In our tests on 61 crystals, our DFT code and VASP agreed within 0.05 eV on a centre and 1 point on a share nine times in ten, but another choice of orbitals often changes a share by 10 to 60% of itself, and typically moves a centre by 0.1 eV, or by 0.3 for an early metal's d and 0.7 for a metal's p."}, "notes": ["Our DFT code projects the states on free atoms' orbitals, made orthogonal by Löwdin's method, and our own script averages over energy, so counts and shares are approximate.", "A shell's centre is the mean energy of the middle 80% of its filled states, over all its element's atoms, and its marks are the means around their 10% and 90% points. Its count includes its share of the bonds, so a formally empty shell has one too.", "Energies are from the Fermi level, and states are counted down to −12 eV. A shell may have gaps between its marks, so its centre is a mean and needn't be a level. Weight in a distant band can pull a mark far out, and the centre too.", "Densities of states are of both spins, and are converged to about 5%, except beside narrow peaks and in dips. Those at the Fermi level are averaged over about 0.1 eV, so beside a steep edge they take in its tail.", "The empty d shell of Ca is projected on for the shares, and not for the counts.", "The d shell of Ca is wide enough to take in part of the neighbours' states, so its weight at the Fermi level can be too high.", "These states are calculated without spin–orbit coupling, which would split Au 5d."], "caution": "Some of these results are doubtful; see the notes after them.", "structure": {"cell": {"a": 9.405, "b": 13.646, "c": 6.676, "beta": 124.65}, "sites": [["Ca", "8f", 0.1254, 0.1785, 0.0954], ["Ca", "8f", 0.2001, 0.4417, 0.2645], ["Pd", "4e", 0, 0.0035, 0.25], ["Au", "4e", 0, 0.6349, 0.25]], "relaxed_in": "r²SCAN", "starting_structure": "a calculated one from the Alexandria database"}, "values": {"filled_shells": {"Pd 4d": {"electrons_per_atom": 9.7, "centre_eV": -3.05, "lower_mark_eV": -3.4, "upper_mark_eV": -2.6}, "Au 5d": {"electrons_per_atom": 9.9, "centre_eV": -4.84, "lower_mark_eV": -5.0, "upper_mark_eV": -4.7}}, "states_at_the_fermi_level_per_eV_per_atom": 0.53, "mean_states_per_eV_per_atom_in_ranges_from_the_fermi_level": {"−1.5 to 0 eV": 0.45, "−0.3 to 0 eV": 0.54, "0 to 0.3 eV": 0.59, "0 to 1.5 eV": 0.91}, "shares_at_the_fermi_level_percent": {"Ca 3d": 53, "Pd 4d": 3, "Au 5d": 1, "the rest": 43}, "states_at_the_fermi_level_per_eV_per_atom_of_its_element": {"Ca 3d": 0.43, "Pd 4d": 0.088, "Au 5d": 0.032}}, "ground_state": {"method": "r²SCAN", "program": "our DFT code", "energy_above_hull_meV_per_atom": 18, "magnetic_order": "none"}, "notes_on_the_results": {"notes": ["Within 1.5 eV of the Fermi level the density of states, per eV and atom and averaged over about 0.1 eV, is highest (1.27) at +1.40 eV. Within 1.5 eV of the Fermi level it is lowest (0.34) at −1.15 eV.", "The rest of the states lies in shells that aren't named, such as most elements' outer s, or in no orbital, as between the atoms. At the Fermi level it is so large that the named shells are a poor description. Most metals' empty p shells aren't projected on, so their neighbours' counts and shares take in part of that weight."]}, "run_times": {"this_property": ["Our DFT code, r²SCAN single point with density of states, 2 runs (12 atoms, 6×6×6 k-mesh, 11×11×11 k-mesh for the density of states): 61 to 65 s each on 16 vCPUs (AMD EPYC).", "Of these, the runs added for the analysis of the shells (methods run: r²SCAN) used 16 vCPU-minutes.", "Of these, the runs added for the analysis of the Fermi level (methods run: r²SCAN) used 17 vCPU-minutes.", "A calculation may also rest on runs that weren't added for it."]}}